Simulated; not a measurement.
{"material": "amorphous Si₈₃Zr₁₇ oxide", "family": "silicate glasses and oxynitrides", "design": {"base": "Si", "second": "Zr", "second_percent": 17, "third": null, "third_percent": 0, "fourth": null, "fourth_percent": 0, "nitrogen": 0}, "nominal_atomic_percent": {"O": 66.67, "Si": 27.67, "Zr": 5.67}, "method": "One cell of this glass, which learned potentials quenched from the melt and DFT then relaxed. One cell's values scatter about the glass's. Springs kept the hot anions from pairing. So fast a quench leaves more disorder than a real glass has, and the composition may really crystallise or unmix. VASP then calculated the cells in r²SCAN+rVV10 at one k-point, without spin. A cell counts as relaxed if no force is over 0.15 eV/Å. A learned potential proposes how the ions follow a strain or a field, and directions in which it slides are pinned. That can leave one cell's modulus a fifth too high. The moduli are Voigt's averages, an upper bound. Neighbours are counted within 1.32 times the cation's usual distance to its three nearest anions, and their means are over the cations. The mean bond length averages each kind of bond's median. The formation energy is from the elements' crystals and molecules, whose runs had their own cutoff and k-meshes, with no correction. The electrons' responses are plain r²SCAN's. The spectrum is of independent electrons on a finer mesh, with the empty bands raised by HSE06's shift. Tauc's line is fitted where α is 30,000 to 200,000 per cm, and no gap is given where it ends well below the cells' lowest transitions. The index is at 633 nm, from ε∞ in a finite field, with that spectrum's dispersion.", "check_against_measurements": {"summary": "Against measurements on dense films and bulk glasses of oxides and oxynitrides, this method's mean error, and its root-mean-square error in a change, were: density 1% low and 5% (45 cases); Young's modulus 18% low and 21% (29 cases); index 1% high and 3% (34 cases); dielectric constant κ 3% low and 37% (76 cases); Tauc gap 13% low and 23% (31 cases, and 1 with no value). Over amorphous materials of all sorts, they were 1% high and 2% for 50 bond lengths, and 1% high and 13% for 53 coordination numbers. No formation energy or thermal conductivity was compared.", "properties": {"density": {"bar": "met", "least_change_taken_as_resolved": "12%"}, "Young's modulus": {"bar": "missed, with an error in a change of 21% (23% among films), against a bar of 11% and 64% for predicting no change", "least_change_taken_as_resolved": "26%"}, "refractive index": {"bar": "missed, with an error in a change of 4.1% among films, against a bar of 3.5% and 19% for predicting no change", "least_change_taken_as_resolved": "7%"}, "dielectric constant κ": {"bar": "missed, with an error in a change of 37% (45% among films), against a bar of 15% and 90% for predicting no change", "least_change_taken_as_resolved": "57%"}, "Tauc gap": {"bar": "missed, with an error in a change of 23%, against a bar of 9% and 39% for predicting no change", "least_change_taken_as_resolved": "26%"}, "mean bond length": {"bar": "missed, with an error in a change of 2.7% among films, against a bar of 2% and 22% for predicting no change", "least_change_taken_as_resolved": "4%"}, "mean coordination number": {"bar": "missed, with an error in a change of 13% (15% among films), against a bar of 10% and 69% for predicting no change", "least_change_taken_as_resolved": "17%"}}}, "atoms_in_the_cell": {"O": 68, "Si": 28, "Zr": 6}, "density_g_per_cm3": 2.61, "youngs_modulus_gpa": 62.271, "mean_coordination": 4.235, "mean_bond_length_angstrom": 1.719, "formation_energy_ev_per_atom": -3.058, "static_dielectric_constant": 4.753, "refractive_index": 1.551, "tauc_gap_ev": 5.919, "bulk_modulus_gpa": 36.603, "shear_modulus_gpa": 25.595, "electronic_dielectric_constant": 2.369, "hse06_gap_between_levels_at_gamma_ev": 5.124, "failures": [], "structure_from_the_learned_potential": {"cubic_cell_side_angstrom": 11.585, "positions_angstrom": {"O": [[3.895, 3.845, 4.071], [8.339, 5.729, 4.396], [8.088, 10.837, 1.678], [4.849, 5.616, 6.444], [1.488, 3.55, 10.719], [3.115, 7.149, 4.345], [0.892, 0.026, 4.667], [10.132, 9.489, 0.97], [1.356, 9.061, 4.853], [7.946, 1.514, 10.061], [3.567, 9.058, 6.215], [2.533, 6.118, 7.094], [0.627, 5.262, 0.892], [9.222, 8.64, 7.609], [8.537, 10.355, 10.658], [2.806, 1.961, 8.914], [5.422, 8.198, 10.937], [4.523, 6.866, 8.849], [10.707, 1.586, 9.398], [3.668, 9.473, 3.537], [10.426, 5.364, 5.982], [6.185, 11.249, 4.946], [10.463, 5.307, 2.828], [1.223, 9.827, 0.791], [8.838, 11.234, 7.469], [1.271, 3.766, 7.895], [8.14, 6.354, 7.067], [1.683, 6.237, 10.183], [5.584, 2.171, 5.167], [8.396, 4.685, 10.833], [10.638, 2.519, 5.661], [3.336, 3.022, 6.422], [5.543, 10.561, 2.173], [9.114, 6.819, 9.517], [5.285, 7.935, 1.892], [5.318, 1.489, 9.845], [1.223, 10.49, 7.075], [8.339, 3.851, 6.228], [4.615, 9.447, 8.837], [6.322, 0.759, 0.449], [6.797, 1.207, 2.962], [0.813, 0.806, 0.205], [6.908, 7.939, 8.784], [11.538, 8.017, 10.873], [4.142, 11.421, 7.483], [9.308, 3.382, 3.814], [9.804, 6.354, 0.538], [3.204, 1.272, 4.416], [2.168, 0.16, 2.308], [8.249, 9.614, 5.397], [1.638, 8.863, 9.101], [7.668, 8.404, 0.727], [7.938, 4.589, 1.898], [10.645, 10.037, 5.793], [3.261, 11.385, 11.437], [0.087, 7.642, 1.882], [0.081, 6.962, 8.292], [10.957, 10.405, 9.082], [6.119, 8.787, 4.139], [3.805, 4.383, 8.594], [6.011, 9.478, 6.733], [8.119, 1.428, 5.219], [10.95, 5.022, 10.17], [1.735, 11.459, 9.359], [1.272, 4.864, 5.149], [0.979, 2.321, 3.439], [6.415, 6.019, 0.426], [6.443, 3.295, 11.576]], "Si": [[6.57, 1.807, 10.824], [6.671, 9.755, 5.296], [9.267, 9.936, 6.623], [4.011, 5.785, 7.815], [1.912, 11.327, 0.753], [5.137, 9.192, 2.905], [9.572, 5.751, 10.617], [11.561, 8.822, 0.714], [6.69, 0.054, 1.813], [6.657, 1.133, 4.566], [5.413, 8.105, 9.349], [0.623, 10.314, 5.6], [1.808, 0.909, 3.668], [0.867, 4.982, 10.874], [11.07, 6.198, 1.53], [2.835, 3.244, 7.971], [4.525, 9.901, 7.222], [8.789, 5.404, 5.968], [9.059, 2.692, 5.363], [7.246, 4.626, 0.383], [0.853, 7.549, 9.603], [0.895, 10.277, 8.653], [4.019, 2.524, 5.004], [6.243, 7.63, 0.621], [8.349, 7.467, 8.251], [8.591, 9.765, 0.556], [8.865, 4.834, 3.155], [2.929, 8.698, 4.754]], "Zr": [[11.511, 3.683, 4.289], [0.571, 5.455, 7.134], [0.902, 1.718, 10.054], [9.307, 0.127, 9.358], [3.86, 0.229, 9.499], [3.33, 5.413, 5.141]]}}, "structure_relaxed_by_dft": {"cubic_cell_side_angstrom": 11.549, "positions_angstrom": {"O": [[3.888, 3.821, 4.041], [8.286, 5.703, 4.393], [8.064, 10.819, 1.676], [4.842, 5.629, 6.417], [1.52, 3.534, 10.707], [3.04, 7.106, 4.302], [0.88, 0.045, 4.643], [10.111, 9.474, 0.964], [1.322, 9.04, 4.826], [7.938, 1.52, 10.041], [3.537, 8.998, 6.188], [2.521, 6.086, 7.086], [0.652, 5.265, 0.907], [9.191, 8.624, 7.592], [8.498, 10.318, 10.621], [2.819, 1.946, 8.887], [5.401, 8.218, 10.916], [4.505, 6.865, 8.835], [10.679, 1.597, 9.355], [3.642, 9.438, 3.523], [10.387, 5.332, 5.959], [6.147, 11.201, 4.92], [10.427, 5.286, 2.832], [1.243, 9.794, 0.8], [8.788, 11.221, 7.443], [1.274, 3.744, 7.896], [8.109, 6.328, 7.065], [1.703, 6.216, 10.138], [5.586, 2.172, 5.171], [8.383, 4.65, 10.796], [10.62, 2.499, 5.642], [3.336, 3.035, 6.4], [5.521, 10.509, 2.145], [9.093, 6.806, 9.505], [5.246, 7.882, 1.888], [5.319, 1.49, 9.764], [1.228, 10.468, 7.044], [8.308, 3.816, 6.223], [4.59, 9.442, 8.807], [6.278, 0.747, 0.426], [6.748, 1.209, 2.944], [0.795, 0.789, 0.195], [6.889, 7.936, 8.775], [11.526, 7.987, 10.859], [4.107, 11.391, 7.425], [9.265, 3.364, 3.81], [9.782, 6.331, 0.547], [3.208, 1.25, 4.425], [2.181, 0.18, 2.296], [8.218, 9.58, 5.376], [1.656, 8.84, 9.07], [7.645, 8.379, 0.745], [7.905, 4.569, 1.887], [10.603, 10.031, 5.779], [3.264, 11.361, 11.396], [0.085, 7.632, 1.911], [0.067, 6.959, 8.271], [10.926, 10.362, 9.047], [6.096, 8.741, 4.116], [3.817, 4.374, 8.575], [5.979, 9.437, 6.711], [8.108, 1.387, 5.187], [10.942, 5.005, 10.149], [1.739, 11.426, 9.331], [1.267, 4.84, 5.165], [1.005, 2.341, 3.425], [6.401, 6.008, 0.391], [6.402, 3.284, 11.536]], "Si": [[6.544, 1.805, 10.777], [6.643, 9.711, 5.273], [9.228, 9.917, 6.605], [4.008, 5.78, 7.795], [1.914, 11.297, 0.752], [5.107, 9.149, 2.889], [9.556, 5.727, 10.59], [11.54, 8.798, 0.73], [6.654, 0.055, 1.796], [6.634, 1.12, 4.552], [5.394, 8.103, 9.33], [0.612, 10.302, 5.573], [1.814, 0.922, 3.658], [0.898, 4.97, 10.857], [11.045, 6.184, 1.547], [2.843, 3.237, 7.955], [4.487, 9.866, 7.178], [8.749, 5.373, 5.961], [9.036, 2.659, 5.354], [7.22, 4.608, 0.371], [0.862, 7.529, 9.575], [0.902, 10.245, 8.619], [4.021, 2.513, 4.99], [6.219, 7.611, 0.621], [8.325, 7.45, 8.239], [8.566, 9.737, 0.56], [8.824, 4.813, 3.151], [2.886, 8.654, 4.725]], "Zr": [[11.475, 3.688, 4.271], [0.558, 5.431, 7.137], [0.911, 1.72, 10.019], [9.285, 0.131, 9.33], [3.867, 0.21, 9.459], [3.321, 5.381, 5.118]]}}, "run_times": ["melt and quench on the learned potential PET-MAD-S 1.6 (with VASP's single points, to correct its pressure), 6 runs (99 to 102 atoms): 6,848 to 8,548 s each on 4 vCPUs (AMD EPYC).", "r²SCAN+rVV10 relaxation in VASP, 6 runs (99 to 102 atoms): 259 to 1,276 s each on 16 vCPUs (AMD EPYC, Intel Xeon).", "r²SCAN response to a field in VASP, 4 runs (99 to 102 atoms): 1,047 to 2,919 s each on 16 vCPUs (AMD EPYC, Intel Xeon).", "r²SCAN+rVV10 force constants in VASP, 4 runs (99 to 102 atoms): 476 to 983 s each on 16 vCPUs (AMD EPYC, Intel Xeon).", "r²SCAN+rVV10 elastic constants in VASP, 6 runs (99 to 102 atoms): 729 to 1,472 s each on 16 vCPUs (AMD EPYC, Intel Xeon).", "HSE06 levels in VASP, 4 runs (99 to 102 atoms): 172 to 222 s each on 16 vCPUs (AMD EPYC, Intel Xeon).", "r²SCAN optical spectrum in VASP, 4 runs (99 to 102 atoms): 531 to 1,055 s each on 16 vCPUs (AMD EPYC, Intel Xeon).", "r²SCAN response to a field in VASP (again, by damped steps, as the Born charges had missed their sum rule), 2 runs (99 to 102 atoms): 1,620 to 2,427 s each on 16 vCPUs (AMD EPYC, Intel Xeon)."]}